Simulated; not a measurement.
{"formula": "NpO2(SO4)", "space_group": "P2_1/c", "property": "electric field gradients and quadrupole couplings", "method": {"name": "r²SCAN+U (U = 1 eV on Np)", "program": "dft", "known_error": "In our tests on 74 crystals, none a known magnet or with a U, 83 quadrupole couplings lay typically 10% from the measured ones, but small ones can be far off, and in four salts with nearly degenerate d orbitals Fe's Mössbauer splittings were mostly 1.6 to 3 times too large."}, "notes": ["The gradients are for atoms at rest. Vzz is the tensor's principal value of largest size. A coupling is the size of eQVzz/h, for the isotope's tabulated quadrupole moment Q (Stone, IAEA, INDC(NDS)-0833, 2021). A site's number counts its element's sites in the structure's order.", "Spin–orbit coupling is left out, which can move the gradients at and beside Np. In our tests it moved some heavy elements' by next to nothing, and Bi's in Bi₂Se₃ by over half.", "The gradients are those of the magnetic state, whose order, uneven filling of the orbitals or slight distortion can give a site a gradient or an asymmetry that the structure's symmetry forbids. Where it makes a site's atoms differ, the largest is given. An NQR line leaves out the hyperfine field of that order, which would split it.", "The remaining notes are on the crystal's structure and ground state.", "The ground state's moments on neptunium are the spins alone, without the orbital moments that spin–orbit coupling brings. The real moments on neptunium, and their order, may be quite different, or they may vanish.", "With spin–orbit coupling a gap in r²SCAN+U is usually too narrow, so it needn't be nearer the real one than the gap without.", "r²SCAN+U can choose the wrong magnetic order, or give one to a crystal that really has none."], "caution": "The crystal's structure or ground state is in some doubt; see the notes after the results.", "values": {"sites": {"Np": {"Vzz_1e21_V_per_m2": null}, "S": {"Vzz_1e21_V_per_m2": -0.68, "asymmetry": 0.63, "isotope": "33S", "quadrupole_coupling_size_MHz": 1.14, "highest_NQR_line_MHz": 0.609}, "O1": {"Vzz_1e21_V_per_m2": 3.45, "asymmetry": 0.28, "Vzz_axis": "towards a neighbouring Np", "isotope": "17O", "quadrupole_coupling_size_MHz": 2.14, "highest_NQR_line_MHz": 0.631}, "O2": {"Vzz_1e21_V_per_m2": 13.7, "asymmetry": 0.03, "Vzz_axis": "towards a neighbouring S", "isotope": "17O", "quadrupole_coupling_size_MHz": 8.49, "highest_NQR_line_MHz": 2.55}, "O3": {"Vzz_1e21_V_per_m2": 2.56, "asymmetry": 0.17, "Vzz_axis": "towards a neighbouring Np", "isotope": "17O", "quadrupole_coupling_size_MHz": 1.58, "highest_NQR_line_MHz": 0.472}, "O4": {"Vzz_1e21_V_per_m2": 13.7, "asymmetry": 0.07, "Vzz_axis": "towards a neighbouring S", "isotope": "17O", "quadrupole_coupling_size_MHz": 8.46, "highest_NQR_line_MHz": 2.54}, "O5": {"Vzz_1e21_V_per_m2": 14.2, "asymmetry": 0.1, "Vzz_axis": "towards a neighbouring S", "isotope": "17O", "quadrupole_coupling_size_MHz": 8.79, "highest_NQR_line_MHz": 2.63}, "O6": {"Vzz_1e21_V_per_m2": 14.1, "asymmetry": 0.12, "Vzz_axis": "towards a neighbouring S", "isotope": "17O", "quadrupole_coupling_size_MHz": 8.72, "highest_NQR_line_MHz": 2.61}}}, "structure": {"cell": {"a": 6.756, "b": 5.84, "c": 12.817, "beta": 102.58}, "sites": [["Np", "4e", 0.1859, 0.2326, 0.337], ["S", "4e", 0.2788, 0.5408, 0.1044], ["O", "4e", 0.107, 0.5323, 0.7739], ["O", "4e", 0.1097, 0.7056, 0.0953], ["O", "4e", 0.2575, 0.4932, 0.398], ["O", "4e", 0.2463, 0.1571, 0.6702], ["O", "4e", 0.2885, 0.0405, 0.4969], ["O", "4e", 0.4698, 0.656, 0.1531]], "relaxed_in": "r²SCAN+U (U = 1 eV on Np)", "starting_structure": "a guess, made by putting other elements into another crystal's structure, and relaxing or resizing it with learned potentials"}, "ground_state": {"method": "r²SCAN+U", "program": "dft", "energy_above_hull_meV_per_atom": 0, "magnetic_order": "ferromagnetic", "kind_of_order_is_decided_in_this_method": false}, "notes_on_the_results": {"notes": ["In 10²¹ V/m², Vzz comes out as +104 (asymmetry 0.34) at Np. That isn't given as a value, since the f shell may be partly filled, and this calculation can't be relied on for which of its orbitals are filled.", "By Löwdin's projections, O2's p orbital along the axis of Vzz holds 1.43 electrons, and the two across it 1.76 each on average; O5's p orbital along the axis of Vzz holds 1.43 electrons, and the two across it 1.76 each on average; O6's p orbital along the axis of Vzz holds 1.43 electrons, and the two across it 1.77 each on average. These counts move charge from anions to cations, so they compare only between sites with like neighbours, and to about 0.03 electron. In our tests such counts followed large changes of a gradient, but not always those of about 10%.", "The remaining notes are on the crystal's structure and ground state.", "The magnetic order is undecided, since the lowest states are too close to rank with confidence.", "The gap depends on the order: in r²SCAN+U and on the same k-points, another state, with opposed spins and no net moment, has a gap that is 0.07 eV wider.", "The electrons with a U may settle in several states, and this is the lowest that a search found in this cell."]}, "run_times": {"this_property": ["r²SCAN+U single point with electric field gradients (32 atoms, 105 k-points, spin-polarised): 87 s on 16 vCPUs (Intel Xeon).", "r²SCAN+U single point (32 atoms, 105 k-points, spin-polarised): 73 s on 16 vCPUs (Intel Xeon).", "Together these used 43 vCPU-minutes."]}}